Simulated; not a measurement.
{"formula": "Sr2ZnO3", "space_group": "Pnma", "property": "point defect", "of": {"defect": "interstitial H"}, "method": {"name": "HSE06 supercell at one k-point, with the atoms held where r²SCAN left them after a search in PBEsol, and corrected for its size", "program": "VASP 6.6.1, with our DFT code for the band gap and the permittivities, and pydefect 0.10.1 for the correction", "known_error": "Hydrogen's levels were 0.09 eV from measured ones on average in eight semiconductors, though in wide gaps it came out deep where a shallow state is also seen."}, "notes": ["Charges from +1 to −1 were calculated, in a supercell of 96 atoms whose images lie 10.0 Å apart. There, at one mean-value k-point, away from Γ, VASP relaxed eleven defect structures with PBEsol, and then, with r²SCAN, the best at each charge that the defect held. A relaxation stops, often at its first step in the second functional, once it is predicted to gain under 4 meV more in the first or 8 meV in the second, and that gain is counted. One that runs out of steps may have up to 50 meV left. The size correction (after Kumagai and Oba) uses a static permittivity of 12.6 to 13.7 by axis.", "Only its likeliest places were calculated, so a lower one may have been missed. Only the nearest neighbours are listed, so longer bonds may be left out.", "The remaining notes are on the crystal's structure and ground state.", "The gap in r²SCAN is typically 20 to 30% too narrow, by our tests."], "caution": "Some of these results are doubtful; see the notes after them.", "values": {"host_band_gap_eV": 4.3, "stable_charges": [1, -1], "transition_levels": [{"charges": "+1/-1", "above_valence_band_eV": 3.43, "below_conduction_band_eV": 0.86}]}, "structure": {"cell": {"a": 7.222, "b": 3.485, "c": 13.917}, "sites": [["Sr", "4c", 0.0912, 0.25, 0.2175], ["Sr", "4c", 0.2196, 0.25, 0.9514], ["Zn", "4c", 0.1121, 0.25, 0.6248], ["O", "4c", 0.0197, 0.25, 0.4], ["O", "4c", 0.1655, 0.25, 0.7667], ["O", "4c", 0.363, 0.25, 0.5711]], "relaxed_in": "r²SCAN", "starting_structure": "a guess, made by putting other elements into another crystal's structure, and relaxing or resizing it with learned potentials"}, "ground_state": {"method": "r²SCAN", "program": "our DFT code", "energy_above_hull_meV_per_atom": 6, "magnetic_order": "none"}, "notes_on_the_results": {"notes": ["VASP then ran HSE06 on four of the defect's structures and on the perfect cell, with the atoms held. Those are the states that were stable in r²SCAN or might become so, and the hybrid hasn't tested any other charge. The valence-band top is the perfect cell's highest level, moved by r²SCAN's step from its k-point to the true top, and the gap of 4.3 eV is HSE06's by our DFT code.", "As the Fermi level rises through the gap, the defect's charge goes from +1 to −1. (+1/−1) lies 3.43 eV above the valence-band top and 0.86 eV below the conduction-band bottom. It takes more than one electron at once (negative U), and there the charge 0 lies 0.71 eV higher.", "Counting from the valence-band top, the study from r²SCAN's energies, in the same gap, has (+1/−1) at 3.37 eV.", "At a charge of +1, it has 1 O at 0.97 Å. At a charge of −1, it has 4 Sr at 2.10 to 2.56 Å and 2 O at 2.49 Å.", "HSE06 often makes so wide a gap too narrow, by a few tenths of an eV or, in the widest, by over 2 eV, so levels may lie further from one edge or both than is given, and one just inside the true gap may be missed."]}, "run_times": {"this_property": ["Our DFT code, r²SCAN single point (24 atoms, 30 k-points): 18 s on 4 vCPUs (AMD EPYC).", "Our DFT code, HSE06 single point (24 atoms, 24 k-points): 64 s on 16 vCPUs (AMD EPYC).", "Our DFT code, r²SCAN single point with band energies (24 atoms, 72 k-points, bands at 4 k-points): 26 s on 4 vCPUs (AMD EPYC).", "Our DFT code, r²SCAN DFPT Γ-point phonons, permittivity and Born charges with their ground state (24 atoms, 30 k-points, further k-points of its own for the field's response): 78 s on 16 vCPUs (AMD EPYC).", "pydefect, finite-size charge corrections, 19 runs: 2 to 7 s each on 4 vCPUs, summing to 60 s.", "Its runs, timed or not, include those on the perfect crystal, and the semilocal search for the defect's structures."]}}